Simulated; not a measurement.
{"material": "PdCu", "structure_type": "space group Pm-3m", "space_group": "Pm-3m (221)", "method": "Plane-wave PAW DFT, on a perfect, fully ordered crystal. r²SCAN, PBEsol and RPBE each relaxed it at 0 K within its space group, and searched its primitive cell for a lower electronic or magnetic state. Each keeps its own lattice. The main method is r²SCAN, whose lattice and moments any further method takes, with no such search. Spin–orbit coupling is left out unless it's named. The linearised Boltzmann equation was solved with harmonic phonons and their couplings from density-functional perturbation theory. It leaves out thermal expansion, anharmonicity, defects, and scattering by other electrons or by spins. A mean resistivity is that of the mean conductivity. A mean free path is the Fermi surface's ρλ over the resistivity, unless it's weighted by the current.", "lab_check": "This method missed its lab check. At room temperature the main method differed from the measured phonon-limited resistivities of 10 compounds by a factor of 1.6 on average (7 too low). Studies of one compound can differ by 70%. It differed from 16 less certain values, most of which include defects' resistance, by a factor of 1.9 on average (15 too low).", "conventional_cell_by_method": {"r²SCAN": {"a_A": 2.9798}, "PBEsol": {"a_A": 2.9617}, "RPBE": {"a_A": 3.0461}}, "primitive_cell_in_r²SCAN": {"vectors_A": [[2.9798, 0.0, 0.0], [0.0, 2.9798, 0.0], [0.0, 0.0, 2.9798]], "fractional_sites": [["Pd", 0.0, 0.0, 0.0], ["Cu", 0.5, 0.5, 0.5]]}, "by_method": {"r²SCAN": {"resistivity_uohm_cm": {"295 K": 3.76, "373 K": 4.57, "673 K": 7.23}, "at_295_K": {"mean_free_path_nm": 26.0, "current_weighted_mean_free_path_nm": 34.0}, "on_the_0_K_Fermi_surface": {"electron_phonon_coupling": 0.0996, "transport_coupling": 0.146, "log_mean_phonon_meV": 13.0, "squared_plasma_energy_eV2": 35.8}}, "PBEsol": {"resistivity_uohm_cm": {"295 K": 4.41, "373 K": 5.33, "673 K": 8.01}, "at_295_K": {"mean_free_path_nm": 19.5, "current_weighted_mean_free_path_nm": 26.8}, "on_the_0_K_Fermi_surface": {"electron_phonon_coupling": 0.116, "transport_coupling": 0.168, "log_mean_phonon_meV": 13.3, "squared_plasma_energy_eV2": 35.9}}, "RPBE": {"resistivity_uohm_cm": {"295 K": 4.45, "373 K": 5.35, "673 K": 8.34}, "at_295_K": {"mean_free_path_nm": 22.7, "current_weighted_mean_free_path_nm": 30.6}, "on_the_0_K_Fermi_surface": {"electron_phonon_coupling": 0.102, "transport_coupling": 0.153, "log_mean_phonon_meV": 11.8, "squared_plasma_energy_eV2": 30.9}}, "r²SCAN with spin–orbit coupling": {"resistivity_uohm_cm": {"295 K": 3.91, "373 K": 4.75, "673 K": 7.49}, "at_295_K": {"mean_free_path_nm": 25.6, "current_weighted_mean_free_path_nm": 33.7}, "on_the_0_K_Fermi_surface": {"electron_phonon_coupling": 0.106, "transport_coupling": 0.139, "log_mean_phonon_meV": 12.7, "squared_plasma_energy_eV2": 33.5}}}, "mean_resistivity_at_295_K": {"range_across_methods_as_percent_of_their_mean": 17.0, "over_copper's_in_the_same_functional": {"r²SCAN": 2.27, "PBEsol": 2.72, "RPBE": 2.39, "r²SCAN with spin–orbit coupling": 2.36}}, "convergence_in_r²SCAN_at_295_K": {"meshes": {"electrons": [20, 20, 20], "phonons": [5, 5, 5], "scattering": [20, 20, 20]}, "compared_with": {"electrons": [28, 28, 28], "phonons": [7, 7, 7], "scattering": [28, 28, 28]}, "largest_change_of_the_resistivity_along_an_axis_percent": 0.1}, "run_times": ["r²SCAN relaxation of the crystal, with a search for lower electronic states, in the DFT code (2 atoms): 13 s on 32 vCPUs (AMD EPYC 9755).", "PBEsol relaxation of the crystal, with a search for lower electronic states, in the DFT code (2 atoms): 45 s on 32 vCPUs (Intel Xeon).", "RPBE relaxation of the crystal, with a search for lower electronic states, in the DFT code (2 atoms): 18 s on 32 vCPUs (AMD EPYC 9755).", "r²SCAN phonons and phonon-limited resistivity, in the DFT code, 2 runs (2 atoms): 34 to 83 s each on one H100.", "PBEsol phonons and phonon-limited resistivity, in the DFT code, 2 runs (2 atoms): 146 to 209 s each on 32 vCPUs (AMD EPYC 9755, Intel Xeon).", "RPBE phonons and phonon-limited resistivity, in the DFT code (2 atoms): 46 s on one H100.", "r²SCAN with spin–orbit coupling phonons and phonon-limited resistivity, in the DFT code, 2 runs (2 atoms): 768 to 800 s each on 32 vCPUs (AMD EPYC 9755).", "r²SCAN phonons and phonon-limited resistivity, in the DFT code (2 atoms): 261 s on 32 vCPUs (Intel Xeon).", "RPBE phonons and phonon-limited resistivity, in the DFT code (2 atoms): 186 s on 32 vCPUs (Intel Xeon)."]}